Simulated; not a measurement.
{"formula": "LiYW2O8", "space_group": "P2/c", "property": "relaxed structure and formation energy", "method": {"name": "r²SCAN", "program": "dft", "known_error": "On oxides and halides in our tests, it missed measured formation enthalpies by 0.07 eV per atom and volumes by 1% on average. Its competing phases and elements may have used one too. Put on one zero, their energies agreed within 0.13 meV per atom in nine of ten, but about one magnetic run in fifty ended in another state."}, "notes": ["A learned potential took the relaxation's first steps, and DFT finished it. No distortion of lower symmetry was looked for, except any that an order of spins or orbitals brings, so the crystal may be unstable against one.", "The values with spin–orbit coupling rest on a further run, with no atom moved. All the others leave it out.", "The hull is built from a list of measured and predicted phases of these elements, in the same method. Most of those were relaxed by a learned potential and then loosely by DFT, which in a few left the potential's cell as it was.", "In our tests the cohesive energies of 22 transition metals missed by 0.4 eV per atom on average, and a compound carries its elements' errors in proportion.", "A label such as O1 counts that element's sites, in the structure's order.", "The formation energy is relative to bcc Li, hcp Y (ferromagnetic in r²SCAN, unlike the real metal; the moments lower that metal by about 40 meV per Y atom), bcc W and O₂ molecules.", "In a wide-gap oxide of Ti, V, Nb, Ta, Mo or W, the gap in r²SCAN is typically 0 to 15% below the measured edge of absorption, by our tests."], "structure": {"cell": {"a": 4.973, "b": 5.891, "c": 10.895, "beta": 113.89}, "sites": [["Li", "2e", 0, 0.2466, 0.25], ["Y", "2f", 0.5, 0.8113, 0.25], ["W", "4g", 0.266, 0.3204, 0.018], ["O", "4g", 0.1489, 0.3923, 0.5954], ["O", "4g", 0.2256, 0.1309, 0.1363], ["O", "4g", 0.2861, 0.1334, 0.893], ["O", "4g", 0.3515, 0.4132, 0.387]], "relaxed_in": "r²SCAN", "before_relaxation": {"source": "a calculated one from the Materials Project", "space_group": "P2/c", "cell": {"a": 5.1, "b": 5.942, "c": 11.038, "beta": 113.76}, "sites": [["Li", "2e", 0, 0.2488, 0.25], ["Y", "2f", 0.5, 0.8215, 0.25], ["W", "4g", 0.2642, 0.3269, 0.013], ["O", "4g", 0.1493, 0.3886, 0.5967], ["O", "4g", 0.2298, 0.135, 0.1352], ["O", "4g", 0.2906, 0.1281, 0.8919], ["O", "4g", 0.3472, 0.4161, 0.3883]]}}, "values": {"formation_energy_eV_per_atom": -2.749, "energy_above_hull_meV_per_atom": 0, "cohesive_energy_eV_per_atom": 6.45, "band_gap_eV": 4.05, "gap_is_direct": false, "least_direct_gap_eV": 4.17, "density_g_per_cm3": 6.73, "volume_Å3_per_atom": 12.16, "magnetic_order": "none", "formation_energy_with_spin_orbit_eV_per_atom": -2.74, "band_gap_with_spin_orbit_eV": 4.03, "least_direct_gap_with_spin_orbit_eV": 4.15, "dimensions_of_bonding": 3, "is_polar": false, "nearest_neighbours_Å": {"W–O": 1.78, "Li–O": 2.03, "Y–O": 2.22}, "neighbours": {"Li": "6 O (2 at 2.03, 2 at 2.09 and 2 at 2.77 Å) [2 more O at 2.99 Å]", "Y": "6 O (2 at 2.22, 2 at 2.24 and 2 at 2.36 Å) [YO₆ octahedron, angles 74 to 115°; 2 more O at 3.03 Å]", "W": "6 O at 1.78 to 2.27 Å [WO₆ octahedron, uneven bonds, angles 72 to 104°]", "O1": "2 W at 1.97 and 2.08 Å and 1 Y at 2.22 Å", "O2": "1 W at 1.78 Å, 1 Li at 2.09 Å and 1 Y at 2.36 Å", "O3": "1 W at 1.79 Å, 1 Y at 2.24 Å and 1 Li at 2.77 Å", "O4": "2 W at 1.84 and 2.27 Å and 1 Li at 2.03 Å"}, "shortest_distances_of_other_pairs_Å": {"W–W": 3.28, "Li–W": 3.32, "Li–Y": 3.57, "Y–W": 3.64}, "lowest_mixture_of_other_formulas": [{"formula": "Y2W3O12", "space_group": "C2/c", "share_of_atoms": 0.708, "formation_energy_eV_per_atom": -2.866, "structure_is_by_analogy": true}, {"formula": "Li2WO4", "space_group": "R-3", "share_of_atoms": 0.292, "formation_energy_eV_per_atom": -2.422, "structure_is_from": "the Materials Project"}], "energy_above_that_mixture_meV_per_atom": -13}, "measured": ["Measured: density 6.73 g/cm³ (wolframite type, single crystal)."], "notes_on_the_results": {"notes": ["Through its 6 O, Li shares edges with 2 Y, and corners with 8 W. Through its 6 O, Y shares edges with 2 Li, and corners with 8 W. Through its 6 O, W shares edges with 2 W, and corners with 4 Li and 4 Y.", "Another structure of this formula, one built by analogy with a form of LiSmW₂O₈, in space group P-1, lies 9 meV per atom above the crystal.", "The relaxed crystal is itself among the listed phases, one from the Materials Project, and the Materials Project or the COD lists a sample in its space group.", "No moments survive from a start with parallel spins.", "The band gap is indirect, from the zone-boundary point k = (0.5, 0, 0) to the zone-boundary point k = (0, 0.5, 0). The least direct gap lies at the zone-boundary point k = (0, 0.5, 0). Here k is in the reciprocal axes of the conventional cell."]}, "run_times": {"relaxation_and_ground_state": ["r²SCAN single point, 2 runs (24 atoms): 11 s (24 k-points) and 25 s (36 k-points, spin-polarised) on 4 vCPUs (AMD EPYC).", "r²SCAN single point (24 atoms, 140 k-points): 12 s on 16 vCPUs (AMD EPYC).", "r²SCAN relaxation (24 atoms, 36 k-points, 8 steps): 14 s on 16 vCPUs (AMD EPYC).", "r²SCAN single point with band energies, 2 runs (24 atoms, 36 k-points): 8 s (bands at 39 k-points) and 14 s (bands at 95 k-points) on 16 vCPUs (AMD EPYC).", "r²SCAN single point with band energies (24 atoms, 36 k-points, bands at 9 k-points): 15 s on 4 vCPUs (AMD EPYC).", "r²SCAN+SOC single point with band energies (24 atoms, 24 k-points, bands at 14 k-points): 18 s on 16 vCPUs (AMD EPYC).", "Together these used 21 vCPU-minutes."]}}